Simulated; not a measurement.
{"formula": "BaCuF4", "space_group": "Cmc2_1", "property": "surface energy and band edges", "of": {"face": "(0 0 1)", "terminations": ["1.5 F (out of 2 F), with CuF at 1.22 Å beneath it as cut", "0.5 F (out of 2 F), with F at 0.38 Å, Ba at 1.37 Å, CuF at 1.49 Å, 2 F at 2.72 Å and F at 3.12 Å beneath it as cut"]}, "method": {"name": "r²SCAN on a slab", "program": "dft"}, "notes": ["The cut shares one plane's atoms unevenly between the two sides, and a face that ends in a whole plane can have very different values.", "The cut breaks 17.5 Ba–F (2.71 to 2.97 Å) and 4.8 Cu–F (1.88 to 1.94 Å) bonds per nm², for the two new faces together.", "The slab's two sides differ, so its energy and stress are their means, and any pair of numbers is in the order of the terminations.", "The slab is bare and stoichiometric. A learned potential (PET-OMat) chose its cut.", "The remaining notes are on the crystal's structure and ground state.", "r²SCAN can choose the wrong magnetic order, or give one to a crystal that really has none."], "caution": "Some of these results are doubtful; see the notes after them.", "structure": {"cell": {"a": 4.536, "b": 13.861, "c": 5.481}, "sites": [["Ba", "4a", 0, 0.1339, 0], ["Cu", "4a", 0, 0.4057, 0.0227], ["F", "4a", 0, 0.0717, 0.5181], ["F", "4a", 0, 0.3009, 0.2407], ["F", "4a", 0, 0.3238, 0.7494], ["F", "4a", 0, 0.4817, 0.3193]], "relaxed_in": "r²SCAN", "starting_structure": "a measured one from the Crystallography Open Database", "slab": {"atoms": 72, "thickness_A": 16.4, "surface_cell": {"a": 7.29, "b": 9.07, "gamma": 71.9}}}, "values": {"mean_surface_energy_J_per_m2": null, "ionisation_energy_eV": null, "electron_affinity_eV": null}, "ground_state": {"method": "r²SCAN", "program": "dft", "energy_above_hull_meV_per_atom": 0, "magnetic_order": "antiferromagnetic"}, "notes_on_the_results": {"notes": ["As cut, the slab has an electric field inside, from a polar cut or from charge that passes between its sides, and it wasn't relaxed. Another termination of this face needn't have one. Such a field tilts a slab's levels, and makes its energy depend on its thickness. So its figures are unreliable, and none is given as a value.", "The remaining notes are on the crystal's structure and ground state.", "Learned potentials relaxed some other structures of this formula and put them higher, and DFT didn't calculate them, so one may still be lower.", "Without a U, the gap in r²SCAN of a compound with moments on an open d shell can be several times too narrow."], "on_the_method": {"known_error": "None applies, since it gives no value."}}, "run_times": {"this_property": ["The learned potential PET-OMat, first guess at the structure, which DFT may not use (24 atoms): 12 s on 4 vCPUs (Intel Xeon).", "The learned potential PET-OMat, screening and relaxations of candidate slabs, 5 runs: from 94 s (at most 200 atoms, 1 face) to 7.7 min (at most 96 atoms, 11 faces) on 16 vCPUs (AMD EPYC), summing to 16 min.", "r²SCAN relaxation in a fixed cell, 8 runs (spin-polarised, cell with vacuum): from 38 s (48 atoms, 6 k-points, 5 steps) to 5.6 min (72 atoms, 16 k-points, 7 steps) on 16 vCPUs (AMD EPYC), summing to 20 min.", "r²SCAN single point, 20 runs (spin-polarised): from 14 s (24 atoms, 45 k-points) to 10 min (72 atoms, 48 k-points, cell with vacuum) on 16 vCPUs (AMD EPYC), summing to 56 min.", "r²SCAN single point (120 atoms, 36 k-points, spin-polarised, cell with vacuum): 8.5 min on 32 vCPUs (AMD EPYC).", "r²SCAN single point with band energies, 3 runs (72 atoms, spin-polarised, cell with vacuum): from 2.7 min (12 k-points, bands at 18 k-points) to 6.7 min (24 k-points, bands at 29 k-points) on 16 vCPUs (AMD EPYC), summing to 14 min.", "r²SCAN single point with band energies (24 atoms, 24 k-points, bands at 1 k-point, spin-polarised): 33 s on 4 vCPUs (AMD EPYC).", "HSE06 single point with band energies (24 atoms, 24 k-points, bands at 3 k-points, spin-polarised): 2.1 min on 16 vCPUs (AMD EPYC).", "HSE06 single point, 2 runs (48 atoms, spin-polarised, cell with vacuum): 44 min (6 k-points) and 71 min (9 k-points) on 16 vCPUs (AMD EPYC).", "Together these used 64 vCPU-hours.", "These runs were for 6 cuts of its faces together."]}}